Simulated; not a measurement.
{"formula": "NiNb2Te2O10", "space_group": "P-1", "property": "band gap", "method": {"name": "HSE06, without phonons or spin–orbit coupling, but for the values that name the coupling", "program": "dft", "known_error": "In our tests on 44 magnetic insulators of 3d metals, HSE06 missed the measured gap, mostly an edge of absorption, by 0.7 eV on average, and was usually too wide."}, "notes": ["Whether the gap is direct is judged in the zone of the magnetic cell, which is twice as large as the crystal's primitive cell and folds its bands.", "Excitations within a partly filled d shell can absorb light far below this gap.", "That is with the moments along c, and is only an estimate, since a magnet's band edges may be other states in the two methods.", "The remaining notes are on the crystal's structure and ground state.", "r²SCAN+U can choose the wrong magnetic order, or give one to a crystal that really has none."], "caution": "The crystal's structure or ground state is in some doubt; see the notes after the results.", "values": {"band_gap_eV": 4.05, "gap_type": "indirect", "least_direct_gap_eV": 4.15, "band_gap_with_spin_orbit_eV": 4.03, "sizes_of_the_largest_moments_within_atomic_spheres_μB": {"Ni": 1.73}}, "structure": {"cell": {"a": 4.976, "b": 6.581, "c": 6.621, "alpha": 83.35, "beta": 71.04, "gamma": 68.72}, "sites": [["Ni", "1a", 0, 0, 0], ["Nb", "2i", 0.3535, 0.3814, 0.8713], ["Te", "2i", 0.2761, 0.2078, 0.4044], ["O", "2i", 0.019, 0.2995, 0.0345], ["O", "2i", 0.28, 0.4006, 0.5975], ["O", "2i", 0.3072, 0.9693, 0.6722], ["O", "2i", 0.3259, 0.8681, 0.1547], ["O", "2i", 0.3967, 0.4153, 0.1794]], "relaxed_in": "r²SCAN+U (U = 2.4 eV on Ni)", "starting_structure": "a calculated one from the Open Quantum Materials Database"}, "ground_state": {"method": "r²SCAN+U", "program": "dft", "energy_above_hull_meV_per_atom": 10, "band_gap_eV": 3.17, "band_gap_with_spin_orbit_eV": 3.14, "magnetic_order": "antiferromagnetic"}, "notes_on_the_results": {"notes": ["The gap with spin–orbit coupling is HSE06's, less the 0.02 eV that the coupling takes from the gap in r²SCAN+U on this structure.", "The remaining notes are on the crystal's structure and ground state.", "In rougher runs, whose k-points may differ, another magnetic order lies only 1.9 meV per Ni above the one that is given, and has a gap in r²SCAN+U that is about 0.3 eV narrower."]}, "run_times": {"this_property": ["HSE06 single point with band energies (30 atoms, 16 k-points, bands at 4 k-points, spin-polarised): 61 s on 16 vCPUs (AMD EPYC)."]}}